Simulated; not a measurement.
{"formula": "Y2Mg3In3", "space_group": "Pmmm", "property": "orbital make-up of the electronic states", "method": {"name": "r²SCAN, with Löwdin's projections of the states", "program": "our DFT code", "known_error": "In our tests on 61 crystals, our DFT code and VASP agreed within 0.05 eV on a centre and 1 point on a share nine times in ten, but another choice of orbitals often changes a share by 10 to 60% of itself, and typically moves a centre by 0.1 eV, or by 0.3 for an early metal's d and 0.7 for a metal's p."}, "notes": ["Our DFT code projects the states on free atoms' orbitals, made orthogonal by Löwdin's method, and our own script averages over energy, so counts and shares are approximate.", "A shell's centre is the mean energy of the middle 80% of its filled states, over all its element's atoms, and its marks are the means around their 10% and 90% points. Its count includes its share of the bonds, so a formally empty shell has one too.", "Energies are from the Fermi level, and states are counted down to −17 eV. A shell may have gaps between its marks, so its centre is a mean and needn't be a level. Weight in a distant band can pull a mark far out, and the centre too.", "Densities of states are of both spins, and are converged to about 5%, except beside narrow peaks and in dips. Those at the Fermi level are averaged over about 0.1 eV, so beside a steep edge they take in its tail.", "The rest of the states lies in shells that aren't named, such as most elements' outer s, or in no orbital, as between the atoms. Most metals' empty p shells aren't projected on, so their neighbours' counts and shares take in part of that weight.", "The d shell of Y is wide enough to take in part of the neighbours' states, so its weight in the filled states and at the Fermi level can be too high.", "These states are calculated without spin–orbit coupling, which would split In 5p."], "values": {"filled_shells": {"Y 4d": {"electrons_per_atom": 2.6, "centre_eV": -1.47, "lower_mark_eV": -4.6, "upper_mark_eV": -0.2}, "In 5s": {"electrons_per_atom": 1.3, "centre_eV": -5.46, "lower_mark_eV": -7.5, "upper_mark_eV": -2.5}, "In 5p": {"electrons_per_atom": 2.6, "centre_eV": -2.12, "lower_mark_eV": -5.3, "upper_mark_eV": -0.5}}, "states_at_the_fermi_level_per_eV_per_atom": 0.42, "mean_states_per_eV_per_atom_in_ranges_from_the_fermi_level": {"−1.5 to 0 eV": 0.64, "−0.3 to 0 eV": 0.58, "0 to 0.3 eV": 0.33, "0 to 1.5 eV": 0.35}, "shares_at_the_fermi_level_percent": {"Y 4d": 52, "In 5p": 31, "In 5s": 2, "the rest": 16}, "states_at_the_fermi_level_per_eV_per_atom_of_its_element": {"Y 4d": 0.87, "In 5s": 0.018, "In 5p": 0.35}}, "structure": {"cell": {"a": 4.59, "b": 4.679, "c": 8.991}, "sites": [["Y", "2q", 0, 0, 0.2531], ["Mg", "1e", 0, 0.5, 0], ["Mg", "2t", 0.5, 0.5, 0.2494], ["In", "1b", 0.5, 0, 0], ["In", "1d", 0.5, 0, 0.5], ["In", "1g", 0, 0.5, 0.5]], "relaxed_in": "r²SCAN", "starting_structure": "a calculated one from the Alexandria database"}, "ground_state": {"method": "r²SCAN", "program": "our DFT code", "energy_above_hull_meV_per_atom": 24, "magnetic_order": "none"}, "notes_on_the_results": {"notes": ["Within 1.5 eV of the Fermi level the density of states, per eV and atom and averaged over about 0.1 eV, is highest (0.72) at −0.60 eV. It stays above half of that from −2.23 to +0.08 eV, which reaches beyond those 1.5 eV. Within 1.5 eV of the Fermi level it is lowest (0.31) at +0.25 eV."]}, "run_times": {"this_property": ["Our DFT code, r²SCAN single point with density of states (8 atoms, 256 k-points, 1,568-point k-mesh for the density of states): 22 s on 16 vCPUs (AMD EPYC)."]}}